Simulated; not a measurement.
{"formula": "Na4CdUO6", "space_group": "C2/m", "property": "relaxed structure and formation energy", "method": {"name": "r²SCAN", "program": "dft", "known_error": "On compounds of Pa to Cm in our tests, with or without rVV10, it missed over 50 measured formation enthalpies by 0.07 to 0.08 eV per atom and 147 volumes by 2.2% on average. Its competing phases and elements may have used any of our builds. Put on one zero, their energies agreed within 0.13 meV per atom in nine of ten, but about one magnetic run in fifty ended in another state."}, "notes": ["A learned potential took the relaxation's first steps, and DFT finished it. No distortion of lower symmetry was looked for, except any that an order of spins or orbitals brings, so the crystal may be unstable against one.", "The values with spin–orbit coupling rest on a further run, with no atom moved. All the others leave it out. With Pa to Cm we haven't tested the coupling's effect on the formation energy against measurement, and it can differ much between functionals and between programs.", "The hull is built from a list of measured and predicted phases of these elements, in the same method. Most of those were relaxed by a learned potential and then loosely by DFT, which in a few left the potential's cell as it was.", "In our tests the cohesive energies of Th to Cm missed by up to 1 eV per atom.", "A label such as Na1 counts that element's sites, in the structure's order.", "The formation energy is relative to bcc Na, hcp Cd, α-U and O₂ molecules.", "Our list of phases has no other structure of this formula, so none was compared.", "Uranium has no stable isotope, so this crystal is radioactive.", "Where empty 5f levels set the gap, that in r²SCAN can be far narrower than a hybrid functional's, and we haven't tested it against measurement.", "With spin–orbit coupling a gap in r²SCAN is usually too narrow, so it needn't be nearer the real one than the gap without."], "structure": {"cell": {"a": 5.683, "b": 10.219, "c": 5.651, "beta": 109.85}, "sites": [["Na", "4g", 0, 0.3211, 0], ["Na", "4h", 0, 0.1707, 0.5], ["Cd", "2a", 0, 0, 0], ["U", "2d", 0, 0.5, 0.5], ["O", "4i", 0.2804, 0, 0.7196], ["O", "8j", 0.2337, 0.3532, 0.7358]], "relaxed_in": "r²SCAN", "before_relaxation": {"source": "a calculated one, made by putting other elements into a structure from the Materials Project or the Crystallography Open Database and relaxing it with the learned potential PET-OMat", "space_group": "C2/m", "cell": {"a": 5.796, "b": 10.361, "c": 5.765, "beta": 110.79}, "sites": [["Na", "4g", 0, 0.3225, 0], ["Na", "4h", 0, 0.1697, 0.5], ["Cd", "2a", 0, 0, 0], ["U", "2d", 0, 0.5, 0.5], ["O", "4i", 0.2854, 0, 0.7139], ["O", "8j", 0.2328, 0.3538, 0.7355]]}}, "values": {"formation_energy_eV_per_atom": -2.301, "energy_above_hull_meV_per_atom": 16, "cohesive_energy_eV_per_atom": 4.62, "band_gap_eV": 2.26, "gap_is_direct": true, "least_direct_gap_eV": 2.26, "density_g_per_cm3": 5.79, "volume_Å3_per_atom": 12.86, "magnetic_order": "none", "formation_energy_with_spin_orbit_eV_per_atom": -2.322, "band_gap_with_spin_orbit_eV": 2.08, "least_direct_gap_with_spin_orbit_eV": 2.11, "dimensions_of_bonding": 3, "is_polar": false, "nearest_neighbours_Å": {"U–O": 2.04, "Cd–O": 2.29, "Na–O": 2.33}, "neighbours": {"Na1": "6 O (2 at 2.33, 2 at 2.46 and 2 at 2.48 Å) [NaO₆ octahedron, angles 76 to 97°]", "Na2": "6 O (2 at 2.34, 2 at 2.40 and 2 at 2.41 Å) [NaO₆ octahedron, angles 77 to 98°]", "Cd": "6 O (4 at 2.29 and 2 at 2.60 Å) [CdO₆ octahedron, uneven bonds, angles 82 to 98°]", "U": "6 O (2 at 2.04 and 4 at 2.14 Å) [UO₆ octahedron]", "O1": "1 U at 2.04 Å, 4 Na (2 at 2.40 and 2 at 2.46 Å) and 1 Cd at 2.60 Å", "O2": "1 U at 2.14 Å, 1 Cd at 2.29 Å and 4 Na at 2.33 to 2.48 Å"}, "shortest_distances_of_other_pairs_Å": {"Na–Na": 3.19, "Cd–U": 3.26, "Na–Cd": 3.28, "Na–U": 3.33}, "lowest_mixture_of_other_formulas": [{"formula": "Na4UO5", "space_group": "I4/m", "share_of_atoms": 0.833, "formation_energy_eV_per_atom": -2.529, "structure_is_from": "the Materials Project"}, {"formula": "CdO", "space_group": "Fm-3m", "share_of_atoms": 0.167, "formation_energy_eV_per_atom": -1.257, "structure_is_from": "the Materials Project"}], "energy_above_that_mixture_meV_per_atom": 16}, "notes_on_the_results": {"notes": ["Through its 6 O, Na1 shares edges with 7 Na, 3 Cd and 2 U, and corners with 4 Na (Na–O–Na 165 to 167°) and 2 U. Through its 6 O, Na2 shares edges with 7 Na, 2 Cd and 3 U, and corners with 4 Na (Na–O–Na 165 to 167°) and 2 Cd. Through its 6 O, Cd shares edges with 10 Na and 2 U, and corners with 4 Na and 2 U. Through its 6 O, U shares edges with 10 Na and 2 Cd, and corners with 4 Na and 2 Cd.", "No moments survive from a start with parallel spins.", "The band gap is direct, at a point near k = (0.42, 1, −0.29). The conduction bands are as low at the zone-boundary point k = (0.5, 0.5, −0.5), to within 0.01 eV. Here k is in the reciprocal axes of the conventional cell."]}, "run_times": {"relaxation_and_ground_state": ["The learned potential PET-OMat, first guess at the structure, which DFT may not use (12 atoms): 7 s on 4 vCPUs (AMD EPYC).", "r²SCAN single point, 3 runs (12 atoms): from 6 s (36 k-points) to 30 s (294 k-points) on 4 vCPUs (Intel Xeon), summing to 58 s.", "r²SCAN relaxation (12 atoms, 4×4×4 k-mesh, 8 steps): 74 s on 4 vCPUs (Intel Xeon).", "r²SCAN single point with band energies (12 atoms, 4×4×4 k-mesh, bands at 131 k-points): 8 s on 16 vCPUs (Intel Xeon).", "r²SCAN single point with band energies, 2 runs (12 atoms, 4×4×4 k-mesh): 13 s (bands at 15 k-points) and 17 s (bands at 39 k-points) on 4 vCPUs (Intel Xeon).", "r²SCAN+SOC single point with band energies, 2 runs (12 atoms, 36 k-points): 6 s (with a search for the band edges over many further k-points) and 9 s (bands at 13 k-points) on 16 vCPUs.", "Together these used 17 vCPU-minutes."]}}